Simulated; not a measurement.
{"material": "amorphous SiO₂/largely crystalline HfO₂ with an oxide layer of 50% Al and 50% P", "family": "dipole layers between amorphous silica and largely crystalline hafnia", "design": {"dopant": "P", "codopant": "Al", "share": 50}, "added_cations_1e14_per_cm2": {"Al": 3.63, "P": 3.63}, "method": "Learned potentials made this structure. NEP89 quenched the two films, and PET-MAD relaxed them, and then, with every mass set to 25 u, melted the middle of the stack at 5000 K, held it at 3200 K for 4.5 ps, cooled it to 1400 K in 9 ps and then to 100 K, and relaxed it. r²SCAN at 500 eV (PAW, Γ point, dipole correction) then relaxed it for up to 12 steps, towards 0.12 eV/Å. Atoms tagged 0 stayed where the potentials put them, and those tagged 2 moved as one body. The undoped stacks' and crystalline oxides' values were calculated beforehand in the DFT code, with the same PAW files. A threshold shift is the vacuum step of a blank, which is the same stack with a layer of HfO₂, less this stack's. In trials with P alone, no chain of bonds joined the silica to the hafnia in 3 of 16 cells. The shift of such a cell is that of two separate faces with the oxide between them, and not of a bonded gate stack.", "check_against_measurements": "This method missed its check: for six elements, differences between mean shifts were 0.32 V off, where 0.25 was allowed and predicting no change gives 0.44. That supports a large change's direction, and not its size. The other quantities are unchecked. Measured with Al alone, in other stacks: +40 mV for each 10¹⁴/cm² (Suarez-Segovia et al., IEEE Electron Device Letters), and +0.12 V for 0.56 nm of its oxide (Zheng et al., IEEE Transactions on Electron Devices, 2022). No measured shift was compared for P.", "limits": "There is no silicon channel, gate metal or fixed charge, and the layer was put at the interface by hand. The potentials have no explicit long-range electrostatics. PET-MAD's energies favour large dipoles more than r²SCAN's do, so it probably exaggerates differences between layers. The slab's free faces can set its gap. The melt's height is fixed by an assumed volume for each oxide, which the added thickness mostly repeats.", "note": "This is one small glass. Its step scatters from glass to glass by 0.6 to 1.2 V, depending on the layer, so only the mean of many is a prediction. A state's shares are as the DFT code divides it among the atoms, and another division would give other shares.", "zero_of_the_shifts": "The blank only adds HfO₂ to HfO₂, which should shift nothing, yet its vacuum step lies 0.26 ± 0.05 V from that of the stack with no layer, for an unknown cause. So the zero of these shifts is unsure by about that much, and those from the blank were mostly more negative than the measured ones. This layer's mean shift is negative from the blank and positive from the stack with no layer, so the calculation doesn't show which way it moves a threshold.", "threshold_shift_of_all_cells_V": {"mean": -0.025, "standard_error": 0.11, "cells": 124, "mean_from_the_stack_with_no_layer": 0.246}, "r2SCAN": {"vacuum_step_hafnia_less_silica_eV": -1.641, "slab_gap_eV": 4.29, "highest_filled_state_shares": {"O": 0.94, "Si": 0.0, "Hf": 0.02, "Al": 0.0, "P": 0.03}, "lowest_empty_state_shares": {"O": 0.38, "Si": 0.0, "Hf": 0.61, "Al": 0.0, "P": 0.0}, "threshold_shift_V": 0.907, "largest_force_left_eV_per_angstrom": 0.093, "dopants": {"Al": {"effective_coordination_number": 3.75, "oxygen_bond_angstrom": 1.761, "share_of_its_oxygens_on_Si": 0.44, "share_of_its_oxygens_on_Hf": 0.56}, "P": {"effective_coordination_number": 3.92, "oxygen_bond_angstrom": 1.535, "share_of_its_oxygens_on_Si": 0.19, "share_of_its_oxygens_on_Hf": 0.62}}, "Si_O_Si_bridges": 42, "oxygens_on_one_Si": 12, "O_O_bonds": 0}, "structure_from_the_learned_potentials": {"cell_angstrom": [10.5, 10.5, 30.0], "elements": "O O Si O O O O O O O Si O O O Si Si O O Si Si O O Si Si O O Si O Si Si O Si Si Si Si Si O Si Si O Si O Si O O O O O Si O O O O O O Si O O O O O O O Si O O Si O O O O O O Hf Hf Hf O O O Hf O O O O O Hf O O O Hf Hf Hf O O O Hf O O O O O Hf O O O O O O O Hf O O O O Hf O Hf O O Hf Hf O O O Hf O O O O O Hf O Hf Hf Hf Hf O Hf O O O Hf O Hf O O O Al P O O O O P P O O Al O O O P O O Al O O Al", "tags": "101000101101001011110110100000111000111111111010111100001000001000010111221122212111221111121222212112122121221211111212211122222221111211122221111111111111111111111111", "positions_angstrom": [[8.723, 9.087, 10.262], [10.096, 2.97, 6.381], [3.194, 0.761, 12.354], [10.276, 7.886, 8.504], [8.275, 9.634, 7.861], [0.673, 5.413, 7.622], [7.946, 3.616, 10.638], [6.567, 9.819, 5.716], [1.122, 6.252, 10.1], [1.795, 1.544, 12.324], [7.968, 6.648, 6.73], [6.296, 5.87, 13.325], [10.433, 0.871, 7.925], [6.603, 4.826, 8.722], [6.752, 7.038, 12.254], [10.237, 1.318, 6.371], [2.248, 3.122, 14.378], [7.571, 4.321, 16.033], [9.745, 10.308, 10.734], [1.375, 6.394, 11.716], [8.426, 7.992, 5.874], [4.058, 1.276, 11.097], [5.9, 4.33, 12.958], [3.906, 7.888, 8.28], [2.826, 7.14, 11.882], [9.047, 0.356, 5.746], [1.273, 0.52, 8.756], [5.052, 3.951, 6.9], [8.095, 9.594, 6.248], [8.754, 8.41, 8.812], [5.69, 4.271, 11.352], [3.902, 8.301, 11.472], [3.308, 2.356, 10.13], [2.573, 0.771, 6.216], [4.541, 2.48, 7.351], [5.128, 10.182, 6.381], [3.353, 9.642, 12.275], [8.116, 3.324, 14.825], [9.595, 8.374, 12.907], [8.043, 7.86, 12.848], [6.874, 4.761, 10.322], [5.426, 7.955, 11.991], [7.193, 5.249, 17.279], [2.881, 3.675, 10.906], [1.367, 5.032, 12.709], [2.347, 10.496, 7.652], [4.412, 3.897, 13.533], [4.578, 6.407, 8.131], [9.352, 2.934, 10.243], [10.448, 3.356, 11.278], [7.241, 6.262, 10.896], [9.18, 1.284, 10.378], [7.896, 7.128, 8.299], [5.435, 1.147, 7.063], [3.135, 2.264, 6.555], [9.962, 4.317, 7.343], [9.824, 9.874, 12.31], [4.354, 2.448, 8.957], [2.32, 7.533, 8.041], [6.473, 6.124, 6.373], [8.878, 5.3, 6.62], [1.109, 0.936, 5.536], [4.001, 8.438, 9.835], [0.96, 6.769, 8.516], [9.624, 3.639, 8.79], [4.681, 8.892, 7.266], [5.628, 5.337, 7.523], [1.923, 1.804, 9.452], [3.78, 10.468, 5.457], [0.146, 7.322, 12.287], [6.962, 6.798, 16.936], [0.698, 10.094, 9.981], [5.708, 5.696, 22.533], [6.963, 2.194, 24.114], [0.729, 4.404, 14.881], [9.317, 7.384, 18.828], [8.431, 5.698, 22.719], [5.709, 2.195, 22.532], [5.671, 0.445, 24.489], [1.187, 8.889, 20.484], [5.669, 7.451, 24.488], [9.7, 4.439, 20.83], [4.187, 3.865, 21.014], [8.08, 2.355, 19.708], [0.416, 3.947, 24.48], [9.547, 7.446, 23.007], [0.369, 6.326, 15.23], [10.075, 7.366, 20.753], [4.305, 0.804, 20.903], [0.913, 3.82, 18.166], [4.035, 3.754, 17.542], [6.965, 9.193, 24.114], [6.012, 0.9, 17.726], [3.183, 2.197, 22.728], [5.712, 9.191, 22.53], [9.546, 3.946, 23.006], [0.417, 0.446, 24.481], [5.845, 4.715, 18.037], [8.433, 9.195, 22.72], [1.742, 3.839, 20.184], [10.481, 3.215, 16.497], [4.295, 7.449, 23.018], [4.611, 2.556, 19.045], [8.113, 7.444, 24.537], [2.858, 3.946, 24.54], [0.069, 8.957, 18.797], [5.67, 3.949, 24.489], [2.135, 7.259, 20.967], [8.11, 3.946, 24.532], [1.708, 9.195, 24.114], [9.587, 0.465, 20.617], [0.416, 7.446, 24.481], [4.908, 7.335, 20.796], [7.614, 7.854, 19.683], [6.024, 1.994, 20.44], [8.428, 1.867, 15.415], [2.871, 2.082, 20.117], [0.459, 5.69, 22.524], [4.351, 2.849, 15.764], [1.709, 5.694, 24.113], [6.965, 5.696, 24.114], [2.44, 2.54, 18.088], [0.599, 5.918, 18.613], [3.56, 5.429, 18.82], [9.546, 0.447, 23.008], [3.181, 9.199, 22.728], [2.857, 0.447, 24.543], [3.182, 5.698, 22.727], [0.456, 2.194, 22.526], [8.112, 0.445, 24.535], [4.297, 0.447, 23.019], [8.95, 0.717, 18.065], [2.575, 6.752, 17.577], [6.134, 8.923, 20.312], [5.137, 5.397, 20.235], [4.298, 3.949, 23.017], [2.169, 4.759, 16.69], [1.757, 10.049, 17.711], [4.151, 6.989, 16.52], [0.458, 9.192, 22.526], [8.429, 2.195, 22.72], [1.71, 2.196, 24.112], [2.855, 7.446, 24.541], [1.03, 5.651, 20.65], [9.471, 3.977, 14.186], [6.948, 3.33, 13.675], [6.834, 0.227, 20.492], [1.514, 3.316, 11.913], [0.026, 7.735, 15.721], [2.512, 8.356, 18.711], [10.407, 2.333, 19.101], [10.03, 8.564, 14.518], [5.388, 8.981, 18.341], [3.741, 2.782, 14.372], [5.203, 10.252, 17.296], [8.401, 5.22, 18.447], [0.594, 0.493, 16.496], [5.615, 7.839, 16.785], [9.442, 7.664, 16.768], [1.352, 8.253, 16.344], [5.654, 9.444, 16.042], [9.271, 1.338, 19.42], [3.953, 1.378, 13.763], [6.705, 4.16, 20.521], [8.313, 4.138, 19.89], [3.671, 10.485, 17.195], [1.886, 0.288, 19.691], [9.683, 1.491, 16.558]]}, "structure_after_r2SCAN": {"cell_angstrom": [10.5, 10.5, 30.0], "elements": "O O Si O O O O O O O Si O O O Si Si O O Si Si O O Si Si O O Si O Si Si O Si Si Si Si Si O Si Si O Si O Si O O O O O Si O O O O O O Si O O O O O O O Si O O Si O O O O O O Hf Hf Hf O O O Hf O O O O O Hf O O O Hf Hf Hf O O O Hf O O O O O Hf O O O O O O O Hf O O O O Hf O Hf O O Hf Hf O O O Hf O O O O O Hf O Hf Hf Hf Hf O Hf O O O Hf O Hf O O O Al P O O O O P P O O Al O O O P O O Al O O Al", "tags": "101000101101001011110110100000111000111111111010111100001000001000010111221122212111221111121222212112122121221211111212211122222221111211122221111111111111111111111111", "positions_angstrom": [[8.708, 9.107, 10.25], [10.096, 2.97, 6.381], [3.156, 0.846, 12.358], [10.276, 7.886, 8.504], [8.275, 9.634, 7.861], [0.673, 5.413, 7.622], [7.914, 3.668, 10.651], [6.567, 9.819, 5.716], [1.099, 6.276, 10.095], [1.756, 1.619, 12.295], [7.968, 6.648, 6.73], [6.128, 5.987, 13.262], [10.433, 0.871, 7.925], [6.603, 4.826, 8.722], [6.682, 7.124, 12.205], [10.237, 1.318, 6.371], [2.111, 3.244, 14.316], [7.405, 4.596, 15.908], [9.708, 10.363, 10.689], [1.326, 6.502, 11.69], [8.426, 7.992, 5.874], [4.054, 1.393, 11.141], [5.75, 4.448, 12.877], [3.906, 7.888, 8.28], [2.779, 7.237, 11.873], [9.047, 0.356, 5.746], [1.273, 0.52, 8.756], [5.052, 3.951, 6.9], [8.095, 9.594, 6.248], [8.754, 8.41, 8.812], [5.603, 4.354, 11.273], [3.858, 8.391, 11.45], [3.288, 2.406, 10.118], [2.573, 0.771, 6.216], [4.541, 2.48, 7.351], [5.128, 10.182, 6.381], [3.317, 9.731, 12.251], [7.972, 3.575, 14.734], [9.513, 8.483, 12.828], [7.979, 7.925, 12.8], [6.85, 4.809, 10.313], [5.391, 8.079, 11.94], [7.006, 5.543, 17.134], [2.814, 3.74, 10.844], [1.302, 5.139, 12.669], [2.347, 10.496, 7.652], [4.256, 3.998, 13.418], [4.578, 6.407, 8.131], [9.314, 2.978, 10.246], [10.391, 3.397, 11.306], [7.196, 6.317, 10.878], [9.142, 1.332, 10.329], [7.896, 7.128, 8.299], [5.435, 1.147, 7.063], [3.135, 2.264, 6.555], [9.962, 4.317, 7.343], [9.742, 9.989, 12.27], [4.354, 2.448, 8.957], [2.32, 7.533, 8.041], [6.473, 6.124, 6.373], [8.878, 5.3, 6.62], [1.109, 0.936, 5.536], [3.966, 8.487, 9.815], [0.96, 6.769, 8.516], [9.624, 3.639, 8.79], [4.681, 8.892, 7.266], [5.628, 5.337, 7.523], [1.924, 1.802, 9.451], [3.78, 10.468, 5.457], [0.094, 7.441, 12.234], [6.785, 7.091, 16.778], [0.674, 10.11, 9.98], [5.478, 5.985, 22.382], [6.733, 2.483, 23.963], [0.606, 4.607, 14.748], [9.119, 7.664, 18.697], [8.201, 5.987, 22.569], [5.479, 2.484, 22.381], [5.441, 0.734, 24.338], [0.98, 9.175, 20.342], [5.439, 7.74, 24.338], [9.49, 4.719, 20.683], [3.991, 4.154, 20.865], [7.871, 2.626, 19.541], [0.186, 4.236, 24.33], [9.317, 7.735, 22.856], [0.302, 6.528, 15.129], [9.868, 7.643, 20.609], [4.096, 1.096, 20.764], [0.725, 4.098, 18.036], [3.852, 4.037, 17.422], [6.735, 9.482, 23.963], [5.827, 1.186, 17.55], [2.953, 2.486, 22.578], [5.481, 9.48, 22.38], [9.315, 4.235, 22.855], [0.187, 0.735, 24.331], [5.649, 5.022, 17.886], [8.203, 9.484, 22.57], [1.542, 4.118, 20.056], [10.326, 3.459, 16.373], [4.065, 7.738, 22.868], [4.428, 2.835, 18.908], [7.882, 7.733, 24.386], [2.627, 4.235, 24.39], [-0.12, 9.227, 18.645], [5.439, 4.238, 24.338], [1.925, 7.552, 20.849], [7.88, 4.235, 24.382], [1.478, 9.484, 23.963], [9.373, 0.749, 20.478], [0.185, 7.735, 24.331], [4.707, 7.625, 20.647], [7.401, 8.157, 19.534], [5.827, 2.291, 20.302], [8.279, 2.121, 15.318], [2.67, 2.371, 19.979], [0.229, 5.979, 22.374], [4.222, 3.066, 15.696], [1.479, 5.983, 23.962], [6.734, 5.985, 23.963], [2.246, 2.814, 17.973], [0.416, 6.19, 18.483], [3.369, 5.716, 18.716], [9.316, 0.736, 22.857], [2.951, 9.488, 22.578], [2.626, 0.736, 24.393], [2.951, 5.987, 22.576], [0.226, 2.483, 22.376], [7.882, 0.734, 24.385], [4.067, 0.736, 22.869], [8.78, 0.97, 17.925], [2.407, 7.031, 17.46], [5.913, 9.222, 20.156], [4.948, 5.69, 20.102], [4.067, 4.238, 22.866], [2.028, 5.004, 16.579], [1.581, 10.319, 17.572], [3.973, 7.258, 16.396], [0.228, 9.48, 22.376], [8.199, 2.484, 22.569], [1.48, 2.485, 23.962], [2.625, 7.735, 24.391], [0.837, 5.935, 20.514], [9.316, 4.251, 14.091], [6.803, 3.48, 13.602], [6.62, 0.516, 20.355], [1.474, 3.386, 11.885], [-0.097, 7.922, 15.616], [2.328, 8.629, 18.592], [10.197, 2.624, 18.969], [9.905, 8.742, 14.424], [5.204, 9.268, 18.175], [3.607, 2.916, 14.317], [5.021, 10.537, 17.124], [8.198, 5.507, 18.312], [0.442, 0.758, 16.344], [5.43, 8.127, 16.636], [9.305, 7.824, 16.642], [1.197, 8.508, 16.229], [5.467, 9.723, 15.875], [9.071, 1.615, 19.274], [3.856, 1.486, 13.787], [6.514, 4.436, 20.378], [8.116, 4.407, 19.734], [3.489, 10.762, 17.031], [1.687, 0.565, 19.554], [9.533, 1.74, 16.433]]}, "run_times": ["melt and quench of 2 cells with the learned potential PET-MAD, 64 runs (168 atoms): 2,604 to 7,128 s each on 4 vCPUs (AMD EPYC, Intel Xeon).", "r²SCAN relaxation, 127 runs (168 atoms): 114 to 1,436 s each on 16 vCPUs (AMD EPYC, Intel Xeon).", "HSE06 single point, 4 runs (168 atoms): 409 to 771 s each on 16 vCPUs (AMD EPYC, Intel Xeon)."]}